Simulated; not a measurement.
{"material": "amorphous Ge₄₇In₁₉Se₃₄", "nominal_atomic_percent": {"Ge": 47.0, "In": 19.0, "Se": 34.0}, "how_its_cells_were_made": "A learned potential (a NEP) cooled 6 melts of about 100 atoms (starting temperature 1200 K) at 0.7 K/ps, under 0.3 GPa, and another, PET-MAD, annealed them. VASP, in r²SCAN+rVV10 without spin, then relaxed each glass's atoms and volume at 0 K. The melts were cooled under a load, which was chosen to bring six trial glasses near their measured densities. So fast a quench leaves more disorder than a real glass has, and the composition may really crystallise or unmix.", "cell": "Number 5 of 6. One cell's values scatter about the glass's.", "atoms_in_the_cell": {"Ge": 46, "In": 18, "Se": 33}, "structure": {"method": "A learned potential's quench, last relaxed in r²SCAN+rVV10 by our DFT code.", "cubic_cell_side_angstrom": 13.512, "positions_angstrom": {"Ge": [[5.41, 6.67, 11.78], [13.49, 7.52, 2.68], [6.24, 8.39, 1.55], [9.19, 1.97, 8.68], [11.34, 1.36, 9.75], [3.83, 7.23, 5.02], [0.93, 11.03, 2.21], [2.46, 8.12, 0.25], [10.83, 6.47, 0.12], [11.16, 7.79, 5.68], [6.18, 6.18, 0.57], [8.49, 5.69, 13.05], [3.09, 1.29, 2.19], [12.54, 11.96, 11.96], [11.5, 8.38, 1.5], [7.55, 13.34, 5.89], [4.66, 10.98, 4.06], [6.18, 7.68, 5.52], [8.45, 13.37, 0.66], [3.17, 5.72, 3.18], [1.54, 6.11, 1.39], [0.7, 9.45, 4.05], [6.33, 3.93, 4.35], [9.41, 11.77, 5.54], [12.48, 13.31, 8.14], [2.05, 4.45, 13.09], [9.32, 4.87, 10.86], [4.66, 2.64, 7.7], [11.07, 10.33, 13.42], [5.59, 11.98, 6.04], [2.93, 9.47, 5.04], [8.81, 10.36, 3.54], [11.84, 12.32, 5.87], [12.66, 9.87, 5.92], [0.44, 9.44, 8.04], [3.04, 12.37, 2.68], [0.09, 11.52, 9.58], [0.86, 1.13, 7.23], [3.95, 3.12, 0.72], [5.14, 4.66, 2.25], [8.97, 11.04, 1.13], [7.73, 0.07, 8.3], [10.07, 8.28, 3.52], [11.4, 8.19, 9.94], [6.59, 9.36, 3.74], [7.21, 5.54, 6.05]], "In": [[10.39, 1.77, 0.56], [4.9, 11.24, 12.35], [8.72, 11.42, 9.63], [5.54, 5.22, 8.17], [9.87, 5.57, 6.86], [0.82, 6.79, 8.53], [7.94, 1.84, 4.23], [6.54, 9.78, 7.11], [12.82, 0.56, 4.06], [3.61, 12.28, 7.75], [11.96, 4.08, 10.57], [10.87, 4.65, 3.19], [2.14, 5.83, 10.8], [2.28, 3.95, 4.96], [12.96, 0.71, 0.02], [3.11, 1.4, 11.21], [6.61, 7.58, 9.51], [6.15, 1.95, 13.45]], "Se": [[1.99, 13.12, 5.81], [12.44, 5.02, 8.12], [0.01, 2.74, 5.66], [12.74, 6.06, 4.53], [9.81, 9.35, 11.43], [8.34, 3.5, 0.58], [3.96, 9.12, 1.76], [7.28, 9.78, 13.43], [2.32, 2.57, 8.52], [4.62, 4.6, 10.71], [5.48, 0.71, 9.02], [0.68, 1.9, 2.15], [4.51, 2.35, 5.22], [10.44, 13.03, 11.16], [9.88, 2.85, 6.58], [2.85, 9.63, 7.48], [2.97, 5.89, 6.88], [0.53, 2.85, 11.98], [7.72, 3.39, 9.92], [0.99, 9.99, 0.0], [6.67, 0.42, 2.22], [10.49, 2.03, 3.33], [2.35, 12.26, 10.08], [7.09, 13.42, 12.13], [3.2, 13.06, 0.35], [12.39, 6.72, 11.73], [8.82, 6.22, 3.12], [9.29, 10.02, 7.28], [9.29, 6.79, 9.28], [6.31, 10.22, 9.8], [3.42, 8.18, 11.56], [12.33, 12.17, 2.03], [11.95, 4.5, 0.84]]}}, "density": {"method": "The volume that VASP's r²SCAN+rVV10 gave after the learned potential's quench.", "known_error": "It was about 4% under the measured density in 32 chalcogenide glasses and films.", "g_per_cm3": 5.39}, "thermal_conductivity": {"method": "Calculated by the harmonic theory of Allen and Feldman, in r²SCAN+rVV10 without spin, by our plane-wave PAW DFT code. That relaxed the cell's atoms again at its volume, to 0.003 eV/Å, and found its force constants by perturbation theory, at 300 eV and Γ. They were interpolated to 4×4×4 wavevectors. The long-ranged forces of the Born charges are left out in this cell, where the filled and empty levels at that k-point, which may be a defect's, lie within 0.5 eV, and the levels there are smeared by 0.05 eV. A mode's diffusivity sums its couplings to the others by the heat flux, and we gave that sum's delta function a Gaussian's standard deviation of 0.45 meV, which is four spacings of the lower half of the modes. The modes have Bose–Einstein statistics, and the structure is frozen at every temperature. Anharmonicity, the long free paths of sound waves, any electrons' heat and a film's interfaces are left out.", "known_error": "It usually reads low, and it failed its check on changes. For about 35 chalcogenide glasses and films at room temperature, it gave a median of about 0.75 of the measured value, and 0.6 to 1.15 for eight in ten. Most bulk selenides read about 0.7, as did Ge₂Sb₂Te₅, the best-measured film, while one laboratory's films and two Te-rich glasses mostly read high. It followed the changes among bulk Ge–Ga–Se glasses, but among like tellurides it did worse than assuming none. Other temperatures are unchecked, and many such glasses soften or crystallise below 600 K.", "at_300_k_w_per_m_k": 0.237, "along_x_y_and_z_at_300_k_w_per_m_k": [0.227, 0.247, 0.238], "by_temperature_w_per_m_k": {"100 K": 0.206, "150 K": 0.224, "200 K": 0.231, "250 K": 0.235, "300 K": 0.237, "400 K": 0.239, "500 K": 0.24, "600 K": 0.241}}, "run_times": ["r²SCAN+rVV10 relaxation, perturbation theory and Allen–Feldman sums in our DFT code (97 atoms): 768 s on 16 vCPUs (AMD EPYC)."]}